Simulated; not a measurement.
{"formula": "InGeSe", "space_group": "R-3m", "property": "spin–orbit splittings at the band edges", "method": {"name": "r²SCAN with spin–orbit coupling", "program": "dft", "known_error": "In our tests on 11 semiconductors with no atom heavier than tellurium, r²SCAN's split-off energies were typically 5% under the measured ones (in Carrier and Wei, arXiv:cond-mat/0403409), while its gaps are usually too narrow, and its spin splittings have had only one test against measurement (Sakano et al., arXiv:1205.3005)."}, "notes": ["The bands, and so the gap, were made self-consistent with spin–orbit coupling, with no atom moved.", "The crystal has an inversion, which with time reversal keeps every level twofold, so no band's spins are split.", "Coordinates of k are in the reciprocal axes of the conventional cell."], "caution": "The crystal's structure or ground state is in some doubt; see the notes after the results.", "values": {"r²SCAN_gap_without_the_coupling_eV": 0.43, "r²SCAN_gap_with_the_coupling_eV": 0.41, "valence_top_at": "zone-boundary point k = (0, 0, 1.5)", "conduction_bottom_at": "zone-boundary point k = (0, 0, 1.5)", "valence_spin_splitting_meV": 0, "valence_spin_splitting_coefficient_α_eV_Å": 0, "conduction_spin_splitting_meV": 0, "conduction_spin_splitting_coefficient_α_eV_Å": 0}, "structure": {"cell": {"a": 4.016, "c": 35.148}, "sites": [["In", "6c", 0, 0, 0.2529], ["Ge", "6c", 0, 0, 0.1784], ["Se", "6c", 0, 0, 0.378]], "relaxed_in": "r²SCAN+rVV10", "starting_structure": "a calculated one from the Alexandria database"}, "ground_state": {"method": "r²SCAN+rVV10", "program": "dft", "energy_above_hull_meV_per_atom": 6, "magnetic_order": "none"}, "notes_on_the_results": {"notes": ["Without the coupling, the valence edge at the zone-boundary point k = (0, 0, 1.5) has three levels within 514 meV. With it, the second pair of levels there lies 439 meV lower than the first, and the third 638 meV lower. The closest fit to one threefold level has a split-off energy of 257 meV. That doesn't count as a value, since levels so far apart may be unrelated, and fit by chance.", "Without the coupling, the conduction edge isn't a threefold level that lies clear of the other bands, so it gets no split-off energy.", "The remaining notes are on the crystal's structure and ground state.", "In r²SCAN+rVV10, a gap as narrow as this crystal's is often half the real one, or less."]}, "run_times": {"this_property": ["r²SCAN single point, 2 runs (6 atoms): 3 s (100 k-points) and 7 s (338 k-points) on 4 vCPUs (AMD EPYC).", "r²SCAN single point with band energies, 2 runs (6 atoms, 169 k-points): 4 s (bands at 3 k-points) and 10 s (bands at 88 k-points) on 4 vCPUs (AMD EPYC).", "r²SCAN+SOC single point with band energies (6 atoms, 98 k-points, with a search for the band edges): 40 s on 16 vCPUs (AMD EPYC).", "Together these used 12 vCPU-minutes."]}}